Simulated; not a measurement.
{"formula": "PN4H8Cl", "space_group": "Pbcn", "property": "relaxed structure and formation energy", "method": {"name": "r²SCAN+rVV10", "program": "dft", "known_error": "On molecular and organic crystals with hydrogen in our tests, none with a Hubbard U, it put 14 formation energies 0.1 eV per atom below their measured enthalpies, and made volumes 5% too small, on average. Its competing phases and elements may have used any of our builds. Put on one zero, their energies agreed within 0.13 meV per atom in nine of ten, but about one magnetic run in fifty ended in another state."}, "notes": ["The hull is built from a list of measured and predicted phases of these elements, in the same method. Most of those were relaxed by a learned potential and then loosely by DFT, which in a few left the potential's cell as it was.", "The formation energy leaves out zero-point energy, which matters with so much hydrogen, and in our tests those of compounds rich in N–H bonds lay 0.06 to 0.19 eV per atom below their measured enthalpies.", "The cohesive energy is relative to free atoms, and not to free molecules.", "A label such as N1 counts that element's sites, in the structure's order.", "Our list of phases has no other structure of this formula, so none was compared.", "In a crystal of molecules, the gap in r²SCAN+rVV10 was typically 35 to 45% narrower than by G₀W₀ in our tests."], "caution": "Some of these results are doubtful; see the notes after them.", "values": {"formation_energy_eV_per_atom": -0.547, "energy_above_hull_meV_per_atom": 17, "cohesive_energy_eV_per_atom": 3.6, "band_gap_eV": 5.42, "gap_is_direct": true, "least_direct_gap_eV": 5.42, "density_g_per_cm3": 1.59, "volume_Å3_per_atom": 9.76, "magnetic_order": "none", "dimensions_of_bonding": 0, "is_polar": false, "nearest_neighbours_Å": {"N–H": 1.01, "P–N": 1.61, "H–Cl": 2.28}, "neighbours": {"P": "4 N (2 at 1.61 and 2 at 1.63 Å)", "N1 and N2": "2 H at 1.01 to 1.02 Å (116° apart) and 1 P at 1.61 to 1.63 Å", "H1": "1 N at 1.01 Å, facing 1 Cl at 2.55 Å (N–H···Cl 139°)", "H2, H3 and H4": "1 N at 1.01 to 1.02 Å, facing 1 Cl at 2.28 to 2.38 Å (N–H···Cl 172 to 179°)", "Cl": "2 H at 2.28 Å (155° apart)"}, "lowest_mixture_of_other_formulas": [{"formula": "P3N9H12", "space_group": "P2_1/c", "share_of_atoms": 0.571, "formation_energy_eV_per_atom": -0.457, "structure_is_from": "the Materials Project"}, {"formula": "NH4Cl", "space_group": "P-43m", "share_of_atoms": 0.429, "formation_energy_eV_per_atom": -0.706, "structure_is_from": "the Materials Project"}], "energy_above_that_mixture_meV_per_atom": 17}, "measured": ["Measured at an unlisted temperature: a = 4.708 Å, b = 16.223 Å and c = 7.563 Å (Zeitschrift für Naturforschung B 51, 127, 1996; COD 7222633). The relaxed volume is 5.3% smaller. In the measured cell, the relaxed fractional coordinates put every atom but H within 0.07 Å of its measured place, and every H within 0.31 Å. A measured place of H is often rough, above all where it was found with X-rays, which hardly see H and put it too near the atom that it is bonded to.", "Measured: volume 10.32 Å³/atom (diffraction)."], "structure": {"cell": {"a": 4.404, "b": 16.192, "c": 7.668}, "sites": [["P", "4c", 0, 0.128, 0.25], ["N", "8d", 0.1572, 0.1916, 0.1124], ["N", "8d", 0.1763, 0.0652, 0.3785], ["H", "8d", 0.2273, 0.2479, 0.1529], ["H", "8d", 0.2623, 0.1693, 0.0042], ["H", "8d", 0.2525, 0.0098, 0.3349], ["H", "8d", 0.2595, 0.084, 0.4955], ["Cl", "4c", 0, 0.3851, 0.25]], "relaxed_in": "r²SCAN+rVV10", "before_relaxation": {"source": "a measured one from the Crystallography Open Database", "space_group": "Pbcn", "cell": {"a": 4.708, "b": 16.223, "c": 7.563}, "sites": [["P", "4c", 0, 0.1275, 0.25], ["N", "8d", 0.1449, 0.1901, 0.11], ["N", "8d", 0.1764, 0.0657, 0.3743], ["H", "8d", 0.192, 0.2349, 0.1424], ["H", "8d", 0.2118, 0.1729, 0.028], ["H", "8d", 0.2297, 0.0214, 0.3401], ["H", "8d", 0.2432, 0.0814, 0.463], ["Cl", "4c", 0, 0.3857, 0.25]]}}, "notes_on_the_results": {"notes": ["DFT reaches this structure both by itself and after a learned potential has taken the relaxation's first steps. No distortion of lower symmetry was looked for, except any that an order of spins or orbitals brings, so the crystal may be unstable against one.", "Its volume ends 5% smaller and its cell's a ends 6% shorter than in the measured structure from which it began. The calculation leaves out thermal and zero-point expansion.", "The strongest bonds, judged by their lengths, form separate PN₄H₈ groups and single Cl atoms, and the shortest contact between those is H–Cl at 2.28 Å. Between atoms other than H it is N–N at 3.22 Å.", "The formation energy is relative to black P (measured enthalpies usually start from red P or else from white P, which lies higher), N₂ molecules, H₂ molecules and Cl₂ molecules.", "The relaxed crystal is itself among the listed phases, one from the Materials Project, and the Materials Project or the COD lists a sample in its space group.", "No moments survive from a start with parallel spins.", "The band gap is direct, at Γ."]}, "run_times": {"relaxation_and_ground_state": ["The learned potential PET-MAD, first guess at the structure, which DFT may not use (56 atoms): 24 s on 4 vCPUs (AMD EPYC).", "r²SCAN+rVV10 single point, 2 runs (56 atoms, spin-polarised): 11 s (16 k-points) and 12 s (18 k-points) on 16 vCPUs (AMD EPYC).", "r²SCAN+rVV10 relaxation, 5 runs (56 atoms): from 9 s (16 k-points, 2 steps) to 28 s (18 k-points, 11 steps) on 16 vCPUs (AMD EPYC), summing to 84 s.", "r²SCAN+rVV10 single point with band energies, 2 runs (56 atoms, 16 k-points): 9 s (bands at 4 k-points) and 11 s (bands at 30 k-points) on 16 vCPUs (AMD EPYC).", "Together these used 35 vCPU-minutes."]}}